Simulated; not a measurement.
{"formula": "Y2RuIrGa", "space_group": "Imm2", "property": "electric field gradients and quadrupole couplings", "method": {"name": "r²SCAN", "program": "dft", "known_error": "These runs use's own PAW data, which differ from the ground state's."}, "notes": ["The gradients are for atoms at rest. Vzz is the tensor's principal value of largest size. A coupling is the size of eQVzz/h, for the isotope's tabulated quadrupole moment Q (Stone, IAEA, INDC(NDS)-0833, 2021).", "Spin–orbit coupling is left out, which can move the gradients at and beside Ir. In our tests it moved some heavy elements' by next to nothing, and Bi's in Bi₂Se₃ by over half."], "caution": "Some of these results are doubtful; see the notes after them.", "values": {"sites": {"Y": {"Vzz_1e21_V_per_m2": -7.89, "asymmetry": 0.43}, "Ru": {"Vzz_1e21_V_per_m2": -15.4, "asymmetry": 0.36, "isotope": "101Ru", "quadrupole_coupling_size_MHz": 171, "highest_NQR_line_MHz": 50.0}, "Ir": {"Vzz_1e21_V_per_m2": -37.9, "asymmetry": 0.51, "Vzz_axis": "along c (towards a neighbouring Ru)", "isotope": "191Ir", "quadrupole_coupling_size_MHz": 749, "highest_NQR_line_MHz": 390}, "Ga": {"Vzz_1e21_V_per_m2": 13.1, "asymmetry": 0.56, "isotope": "69Ga", "quadrupole_coupling_size_MHz": 54.2, "highest_NQR_line_MHz": 28.5}}}, "structure": {"cell": {"a": 4.057, "b": 8.454, "c": 5.833}, "sites": [["Y", "4d", 0, 0.2964, 0], ["Ru", "2a", 0, 0, 0.2679], ["Ir", "2a", 0, 0, 0.7301], ["Ga", "2b", 0, 0.5, 0.5065]], "relaxed_in": "r²SCAN", "starting_structure": "a calculated one from the Open Quantum Materials Database"}, "ground_state": {"method": "r²SCAN", "program": "dft", "energy_above_hull_meV_per_atom": 0, "magnetic_order": "none"}, "notes_on_the_results": {"notes": ["By Löwdin's projections in the DFT code, Ir's d orbitals hold 8.14 electrons, and dxy + dx²−y² − (dxz + dyz)/2 − dz² is +0.11, with z along the axis of Vzz. These counts move charge from anions to cations, so they compare only between sites with like neighbours, and to about 0.03 electron. A positive imbalance makes Vzz more positive, but uneven p orbitals, which aren't counted, often outweigh it.", "The gradient at Ir is less sure than the known error says.", "At Y, Ru and Ga, a coarser mesh of k-points may change the gradient by up to a quarter, or by 0.04 × 10²¹ V/m² where it is small."]}, "run_times": {"this_property": ["r²SCAN single point with electric field gradients (5 atoms, 4,000 k-points): 33 s on 4 vCPUs (AMD EPYC).", "r²SCAN single point with electric field gradients on a coarser k-mesh as a check (5 atoms, 1,944 k-points): 83 s on 4 vCPUs (Intel Xeon).", "r²SCAN single point (5 atoms, 864 k-points): 43 s on 4 vCPUs (AMD EPYC).", "Together these used 11 vCPU-minutes."]}}